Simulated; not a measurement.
{"formula": "La2Te4O11", "space_group": "C2/c", "property": "a calculation that gave no result", "of": {"calculation": "a search for hops in a learned potential", "settings": {"ion": "La", "by": "interstitial"}}, "method": {"name": "a search for hops in a learned potential, for the crystal as relaxed in r²SCAN", "program": "UPET 0.3.1, and the DFT code"}, "notes": ["The remaining notes are on the crystal's structure and ground state.", "The gap in r²SCAN is typically 20 to 30% too narrow, by our tests."], "structure": {"cell": {"a": 12.864, "b": 5.318, "c": 16.556, "beta": 105.32}, "sites": [["La", "8f", 0.1184, 0.2453, 0.038], ["Te", "8f", 0.1177, 0.2278, 0.7019], ["Te", "8f", 0.1324, 0.2203, 0.3723], ["O", "4e", 0, 0.651, 0.25], ["O", "8f", 0.0261, 0.0968, 0.6026], ["O", "8f", 0.075, 0.3754, 0.4527], ["O", "8f", 0.1443, 0.4508, 0.1717], ["O", "8f", 0.2066, 0.0389, 0.9411], ["O", "8f", 0.2513, 0.4281, 0.3722]], "relaxed_in": "r²SCAN", "starting_structure": "a measured one from the Crystallography Open Database"}, "ground_state": {"method": "r²SCAN", "program": "dft", "energy_above_hull_meV_per_atom": 0, "magnetic_order": "none"}, "notes_on_the_results": {"notes": ["No barrier is given for interstitial La, since the search in the learned potential failed to reach the saddle of a hop that may decide the barrier, and a second search, in PET-OMat, gave no sound path either. So DFT had no sound path to calculate. The search ran in the learned potential PET-MAD, in a supercell of 102 atoms that repeats every 10.2 Å, with the crystal's lattice held. The interstitial and its saddles were then relaxed again in a cell of 306 atoms (15.9 Å), whose energies are given. The potential has no notion of charge. The interstitial can rest in several forms. Form A is at (0.30, 0.25, 0.23), with 6 O at 2.39 to 2.71 Å and 2 Te at 2.94 to 3.32 Å (2 atoms of O and Te have moved up to 1.6 Å). Form B, which is 0.71 eV higher, is at (0.17, 0.18, 0.61), with 5 O at 2.29 to 2.61 Å, 1 more O at 2.78 Å, 2 Te at 3.11 to 3.25 Å and 3 La at 3.38 to 3.94 Å (2 atoms of O and Te have moved up to 1.4 Å). Form C, which is 0.55 eV higher, is at (0.03, 0.69, 0.34), with 4 O at 2.17 to 2.46 Å, 2 more O at 2.78 to 3.04 Å and 4 Te at 3.16 to 3.25 Å (1 atom of Te has moved 1.4 Å). Energies are counted from the interstitial's lowest form. The interstitial's lowest hops are one from form C to form B, in which 2 atoms move together, by 3.31 and 3.20 Å, with its saddle at 2.84 eV (3.80 in the smaller cell); one from form A to form B, in which 2 atoms move together, by 3.35 and 3.31 Å, at 3.41 eV in the smaller cell. A saddle that is given only for the smaller cell couldn't be followed into the larger. Of 48 candidate hops, 3 were followed to a saddle, and 1 of those proved to be several hops in a row. Halfway along, and roughly relaxed by the potential in the smaller cell, 2 hops whose saddles weren't reached lie at 0.03 eV (though its saddle is probably over 0.57) and 0.60 eV. The search broke down there, so that is no result. Their bands had their highest images at 7.51 eV and 17.40 eV when given up, which is no result either. The search was then repeated with PET-OMat as the potential. As the potential relaxes them, without DFT, the hops that it followed to a saddle cross the crystal along c at 1.03 eV, which fails a check and may be far off. That figure doesn't count as a value. Halfway along, and roughly relaxed by the potential in the smaller cell, one hop whose saddle wasn't reached lies at 0.13 eV (though its saddle is probably over 0.39). The search broke down there, so that is no result. Its band had its highest image at 2.83 eV when given up, which is no result either. Every barrier, place, length and energy here, but the perfect crystal's, comes from structures that the learned potential relaxed and DFT didn't. Fixed settings of the search for hops, unless a run says otherwise: BFGS relaxes the defect's forms to 0.015 eV/Å or for 150 steps, whichever comes first. Each hop is first relaxed halfway along, in up to 5 of the roomiest ways past the atoms in between. Only hops that may bear on a barrier, and a few more, get a band, by one of those ways. Another way gets one only if its middle lies below that band's top, so a lower way can be missed. A band starts with 5 to 9 images between its ends, and has springs of 1 eV/Å² and the improved tangent. FIRE moves it to 0.3 eV/Å or for 25 steps, and then, with its top image climbing and looser limits for the others, to 0.04 eV/Å or for 80 steps. A band that passes a resting place is split there. A top image that hasn't settled is then moved on its own, by BFGS. A hop is given up if its ends relax to other places, if over 0.12 eV/Å is left on its top image, or if an atom jumps over 2.2 Å between images. In a larger cell BFGS relaxes each form and saddle to 0.01 eV/Å or for 110 steps, with a saddle kept from moving along its unstable mode, or along its band if none is found. It counts as lost there if its fastest atom's distance to one of its 4 nearest neighbours changes by over 0.3 Å. Any band still running 120 minutes into the search is stopped, and so is any relaxation at 180 minutes. Fixed settings of the denser bands in PET-MAD: up to 12 hops that still have no saddle, and may decide the easiest path or the barrier that was asked for, get such bands from two starts, and keep the lower. Those have 7 to 35 images between their ends, whatever number the run has set, and springs of 5 eV/Å². FIRE moves them whole for up to 250 steps, and only then do their top images climb, by BFGS. They are given up 220 minutes into the search, and in this potential the search's other two limits on time are 180 minutes longer than usual. Within one search, any second potential only recalculates the energies, with no atom moved, and its figures aren't given here."]}, "run_times": {"this_calculation": ["The learned potential PET-MAD, relaxations and nudged elastic bands for an interstitial's hops, then single points of the smaller cell in PET-OMat (103 atoms, at least 3 paths, minima and saddles relaxed again with 307 atoms): 5.1 h on 16 vCPUs (AMD EPYC).", "The learned potential PET-OMat, relaxations and nudged elastic bands for an interstitial's hops, then single points of the smaller cell in PET-MAD (103 atoms, at least 20 paths, minima and saddles relaxed again with 307 atoms): 5.0 h on 16 vCPUs (AMD EPYC).", "Together these used 162 vCPU-hours."]}}